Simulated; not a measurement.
{"formula": "Zn3BeTe4", "space_group": "I-42m", "property": "point defect", "of": {"defect": "Te vacancy"}, "method": {"name": "DD-RSH-CAM supercell at one k-point, with the atoms held where r²SCAN+rVV10 left them after a search in PBEsol, and corrected for its size", "program": "VASP 6.6.1, with our DFT code for the band gap and the permittivities, and pydefect 0.10.1 for the correction", "known_error": "Seven anion vacancies' levels were 0.2 eV from measured ones on average."}, "notes": ["Charges from +2 to −4 were calculated, in a supercell of 48 atoms whose images lie 11.2 Å apart. There, at one mean-value k-point, away from Γ, VASP relaxed 22 defect structures with PBEsol, and then, with r²SCAN+rVV10, the best at each charge that the defect held. A relaxation stops, often at its first step in the second functional, once it is predicted to gain under 4 meV more in the first or 8 meV in the second, and that gain is counted. One that runs out of steps may have up to 50 meV left. The size correction (after Kumagai and Oba) uses a static permittivity of 9.8 to 9.9 by axis.", "VASP then ran DD-RSH-CAM on seven of the defect's structures and on the perfect cell, with the atoms held. Those are the states that were stable in r²SCAN or might become so, and the hybrid hasn't tested any other charge. The valence-band top is the perfect cell's highest level, moved by r²SCAN's step from its k-point to the true top, and the gap of 3.1 eV is DD-RSH-CAM's by our DFT code. These values leave out spin–orbit coupling, which narrows the ground state's gap by 0.27 eV. DD-RSH-CAM's share of exact exchange falls from 100% at short range to 13% at long range, which is the inverse of the crystal's electronic permittivity, and is half way between at 0.4 Å.", "The remaining notes are on the crystal's structure and ground state.", "The gap in r²SCAN+rVV10 is typically 20 to 30% too narrow, by our tests.", "With spin–orbit coupling a gap in r²SCAN+rVV10 is usually too narrow, so it needn't be nearer the real one than the gap without."], "caution": "Some of these results are doubtful; see the notes after them.", "values": {"host_band_gap_eV": 3.15, "stable_charges": [2, 0, -2], "further_charges_may_be_stable": true, "transition_levels": [{"charges": "+2/0", "above_valence_band_eV": 0.99, "below_conduction_band_eV": 2.16}, {"charges": "0/-2", "above_valence_band_eV": 1.96, "below_conduction_band_eV": 1.19}]}, "structure": {"cell": {"a": 5.972, "c": 11.918}, "sites": [["Zn", "2a", 0, 0, 0], ["Zn", "4d", 0, 0.5, 0.25], ["Be", "2b", 0, 0, 0.5], ["Te", "8i", 0.2368, 0.2368, 0.3802]], "relaxed_in": "r²SCAN+rVV10", "starting_structure": "a calculated one from the Alexandria database"}, "ground_state": {"method": "r²SCAN+rVV10", "program": "our DFT code", "energy_above_hull_meV_per_atom": 6, "magnetic_order": "none"}, "notes_on_the_results": {"notes": ["The study in r²SCAN has these doubts. A charge more negative than −2 would be unusual for this defect, and isn't counted. Its last electrons may be trapped on the host's atoms beside it. With the Fermi level at the conduction-band bottom, Zn on Te's site and a distant vacancy of Zn together cost 1.4 eV less, so there this vacancy may turn into such a pair. Whether a charge more negative than −2 is stable isn't known, since that turns on an energy that this method can't give. The hybrid ran only on its structures, so a level beside a charge of −3 isn't settled here either.", "As the Fermi level rises through the gap, the defect's charge goes from +2 to 0, then −2. (+2/0) lies 0.99 eV above the valence-band top and 2.16 eV below the conduction-band bottom. It takes more than one electron at once (negative U), and there the charge +1 lies 0.39 eV higher. (0/−2) lies 1.96 eV above the valence-band top and 1.19 eV below the conduction-band bottom. It takes more than one electron at once (negative U), and there the charge −1 lies 0.22 eV higher.", "Counting from the valence-band top, the study from r²SCAN+rVV10's energies, in HSE06's gap of 2.8 eV, has (+2/0) at 0.77 eV; (0/−2) at 1.63 eV; (−2/−3) at 2.62 eV. That puts (+2/0) 2.01 eV, (0/−2) 1.15 eV and (−2/−3) 0.17 eV below HSE06's conduction-band bottom. Not all of that study's levels are settled.", "At a charge of +2, its nearest Be (at first 2.46 Å away) moves about 0.6 Å outwards, and its 3 nearest Zn (at first 2.63 Å away) move about 0.55 Å outwards. At a charge of 0, its nearest Be (at first 2.46 Å away) moves about 0.5 Å outwards, and its 3 nearest Zn (at first 2.63 Å away) move by up to 0.3 Å outwards and 0.8 Å inwards. At a charge of −2, one Zn atom nearby moves 2.1 Å, into the empty site, and then has 1 Be at 2.27 Å and 2 Zn at 2.79 to 2.83 Å.", "At a charge of −2 it has in effect become Zn on Te's site beside a vacancy of Zn. No barrier to that change was calculated, so a plain vacancy may persist, with other levels. Only the nearest neighbours are listed, so longer bonds may be left out."]}, "run_times": {"this_property": ["Our DFT code, r²SCAN DFPT permittivity and Born charges with their ground state (8 atoms, 75 k-points, 7×7×7 k-mesh for the density and further k-points of its own for the field's response): 2.1 min on 4 vCPUs (AMD EPYC).", "Our DFT code, RPA@r²SCAN dielectric matrix at one q-point with its ground state (8 atoms, 4 k-points, 886 empty bands, 150 eV screening cutoff): 19 s on 16 vCPUs (AMD EPYC).", "Our DFT code, DD-RSH-CAM single point (8 atoms, 75 k-points): 43 s on 16 vCPUs (AMD EPYC).", "Our DFT code, DD-RSH-CAM's screened stand-in single point with band energies (8 atoms, 75 k-points, bands at 4 k-points): 1.8 min on 16 vCPUs (AMD EPYC).", "Our DFT code, r²SCAN single point, 2 runs (8 atoms): 8 s (200 k-points) and 13 s (75 k-points) on 4 vCPUs.", "Our DFT code, r²SCAN single point with band energies, 2 runs (8 atoms, 75 k-points): 8 s (bands at 25 k-points) and 21 s (bands at 49 k-points) on 4 vCPUs.", "Our DFT code, HSE06 single point with band energies (8 atoms, 75 k-points, bands at 4 k-points): 79 s on 16 vCPUs (AMD EPYC).", "Our DFT code, r²SCAN single point with band energies (8 atoms, 5×5×5 k-mesh, bands at 4 k-points): 10 s on 4 vCPUs (AMD EPYC).", "Our DFT code, r²SCAN DFPT Γ-point phonons, permittivity and Born charges with their ground state (8 atoms, 75 k-points, 7×7×7 k-mesh for the density and further k-points of its own for the field's response): 51 s on 16 vCPUs (AMD EPYC).", "pydefect, finite-size charge corrections, 30 runs: 2 to 3 s each on 4 vCPUs, summing to 62 s.", "Its runs, timed or not, include those on the perfect crystal, and the semilocal search for the defect's structures."]}}